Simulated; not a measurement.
{"formula": "Y2MnNi2", "space_group": "Immm", "property": "magnetic ground state among collinear orders", "method": {"name": "r²SCAN", "program": "dft", "known_error": "On metals of V to Ni other than oxides and halides in our tests, it told rightly whether a magnet has a net moment or is an antiferromagnet in 82 of 96, made strong magnets' net moments 14% too large on average, and gave moments to 13 of 22 that have no magnetic order. Its competing phases and elements may have used any of our builds. Put on one zero, their energies agreed within 0.13 meV per atom in nine of ten, but about one magnetic run in fifty ended in another state."}, "notes": ["The moments are spins alone, and a site's is that within a sphere whose radius is about 0.4 of its atom's shortest bond.", "Plain r²SCAN's moments in the antiferromagnetic metals that we tested were about right where the measured ones are large, but 1 to 2 μB too high where those are about 2 μB or less. Plain r²SCAN also gives moments, small or large, to many metals that have no magnetic order."], "caution": "Some of these results are doubtful; see the notes after them.", "structure": {"cell": {"a": 4.141, "b": 5.454, "c": 8.345}, "sites": [["Y", "4i", 0, 0, 0.2974], ["Mn", "2b", 0, 0.5, 0.5], ["Ni", "4g", 0, 0.2675, 0]], "relaxed_in": "r²SCAN", "starting_structure": "a calculated one from the Alexandria database"}, "values": {"magnetic_order": "antiferromagnetic", "kind_of_order_is_decided_in_this_method": true, "net_moment_μB_per_formula_unit": 0.0, "site_moments_μB": {"Y": [0.1, -0.1], "Mn": [3.76, -3.76], "Ni": [0.35, -0.35]}, "list_of_orders": [{"order": "the ground state's order (spins opposed in none of the Mn–Mn pairs at 4.21 Å, half at 5.37 Å and all at 5.45 Å)", "energy_meV_per_magnetic_atom": -12.2}, {"order": "spins opposed in all of the Mn–Mn pairs at 4.21 Å, half at 5.37 Å and all at 5.45 Å", "energy_meV_per_magnetic_atom": -7.1}, {"order": "parallel spins", "energy_meV_per_magnetic_atom": 0}, {"order": "spins opposed in half of the Mn–Mn pairs at 4.21 Å, half at 5.37 Å and all at 5.45 Å", "energy_meV_per_magnetic_atom": 6.2}]}, "ground_state": {"method": "r²SCAN", "program": "dft", "energy_above_hull_meV_per_atom": 8}, "notes_on_the_results": {"notes": ["By their coarse meshes of k-points, the list's energies can be several meV off.", "Spins are parallel out to 4.14 Å, and opposed in half of the Mn–Mn pairs at 5.40 Å and in all at 5.45 Å. The spins form alternating (011) layers, 4.6 Å apart.", "This is the lowest state found from seven collinear starts. The list's distances and energies, per Mn, are from rougher runs with fewer k-points, on the structure relaxed from parallel spins. With the two compared states relaxed and with the full k-points, this state lies 26 meV per Mn below parallel spins. The list leaves out further states, from +12.8 up.", "In its magnetic order, a distortion strains the crystal by up to 1.9% and shifts atoms by up to 0.01 Å, which is averaged out in the structure that is given."]}}